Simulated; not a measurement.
{"formula": "Mg2BiSe", "space_group": "R-3m", "property": "Bader charges", "method": {"name": "r²SCAN, with Bader's analysis of the density", "program": "our DFT code", "known_error": "In our tests on over 100 crystals, our DFT code's and VASP's mean charges of an element differed by 0.01 e in the median, and by about 0.3 e at most, in perchlorates, where our DFT code's match a calculation with all the electrons."}, "notes": ["A Bader charge is not an oxidation state: in a salt it's usually smaller, and in an alloy it also counts how the atoms share the space.", "Our own script averages the atoms' charges, and gives any maximum of the density on a bond between two like atoms of a non-metal or metalloid to those atoms.", "Electrons between the atoms, as in an electride, count as an atom's unless the density has a maximum there.", "The values leave out spin–orbit coupling."], "structure": {"cell": {"a": 3.893, "c": 21.797}, "sites": [["Mg", "6c", 0, 0, 0.2385], ["Bi", "3a", 0, 0, 0], ["Se", "3b", 0, 0, 0.5]], "relaxed_in": "r²SCAN", "starting_structure": "a calculated one from the Alexandria database"}, "values": {"mean_charges_e": {"Mg": 1.61, "Bi": -1.47, "Se": -1.76}, "mean_basin_volumes_Å3": {"Mg": 6.9, "Bi": 44.9, "Se": 36.7}}, "ground_state": {"method": "r²SCAN", "program": "our DFT code", "energy_above_hull_meV_per_atom": 88, "magnetic_order": "none"}, "run_times": {"this_property": ["Our DFT code, r²SCAN single point with Bader charges (4 atoms, 2,704 k-points): 28 s on 4 vCPUs (AMD EPYC)."]}}